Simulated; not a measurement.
{"fragment": "Ta(CH3)2Cl2", "formula": "TaC2H6Cl2", "face": "ε-TaN(10-11)", "about": "Part of a network of reactions for the thermal atomic layer deposition of TaN on itself. The slab was cut from the crystal at rev-vdW-DF2's lattice (a = 5.210, c = 2.913 Å), and is 9.2 Å thick, with its lowest 58% of atoms held and N outermost. In rev-vdW-DF2 it had the lowest surface energy of 12 endings with the film's own formula, of 4 low-index faces that aren't polar, each in its smallest cell. In rev-vdW-DF2's tests of this slab with Cl, CO and an adatom, a finer k-mesh than the energies' moved an energy of adsorption by up to 0.02 eV (0.7%), a wider cell (where the site was the same) by 0.006 eV (0.3%), and more held layers by 0.03 eV (1.1%), where the percentages are of those energies' mean size. Vibrations are taken on a rigid slab, so by the reduced mass the stretch of a bond to one of its N, other than H's, can be a quarter or more too low. The film is taken to be this form of the crystal, though it may grow in another, or be amorphous.", "method": "Plane-wave PAW DFT. rev-vdW-DF2 made the structures and vibrations, from starts that learned potentials proposed, and r²SCAN+rVV10, optB88-vdW and RPBE are single points on those structures. optB88-vdW is close kin to rev-vdW-DF2, so their agreement shows little, and RPBE has no dispersion, so it binds large fragments too weakly. A star marks what is adsorbed. Each fragment is alone in its cell on a clean face, where a film that grows is crowded and rough. Energies are electronic, with no zero-point energy unless they say so. The slab is Ta48N48, with its lowest 56 atoms held, in a cell of 1.12 nm² by 27.5 Å, with a dipole correction. Its k-mesh is 2×2 shifted for structures and 3×3 shifted for energies, which are extrapolated from a Gaussian smearing of 0.2 eV. Each energy had a search for lower electronic states. rev-vdW-DF2's also tested for a magnet, and the other methods have spin only where it found one. Free molecules and solids were relaxed in rev-vdW-DF2 too, in cells and meshes of their own, and each method has one cutoff for them and the slab. Atoms count as bonded within 1.22 times the sum of their covalent radii plus 0.1 Å, and hollows of different stacking aren't told apart. Wavenumbers are with the slab held still, so by the reduced mass the stretch of a bond to one of its atoms is too low, by up to about half where that atom is much the lighter.", "search": "The learned potential PET-MAD relaxed 112 starts, which were made by docking it at random sites. It then tried 96 changes to the lowest. Another learned potential relaxed 144 more starts. DFT relaxed 5 of the proposed structures.", "known_errors": ["Against 9 binding energies of H, O and small molecules on Ru, Rh and Ir, derived from measurements, the mean absolute error was 0.33 eV (29% of the mean size) in rev-vdW-DF2, 0.49 (43%) in r²SCAN+rVV10, 0.33 (29%) in optB88-vdW and 0.29 (25%) in RPBE. In rev-vdW-DF2, all of them were too strong. RPBE's error is mostly that of NH₃ and two alkanes, which it binds too weakly or not at all. In rev-vdW-DF2, 7 differences between them of over 0.2 eV (0.61 on average) were 25% off, and 100% had the right sign. So rev-vdW-DF2 missed our pass mark (0.2 eV and 25%, with differences under 50% off and 85% right in sign). Trends between faces are barely tested. No measured case had a halogen, a precursor or a large ligand, or was on Mo or a compound.", "In all 26 whole reactions that were checked against tabulated enthalpies (of metal halides, carbonyls and RuO₄), all four methods put the way from the gaseous precursor to the film too far uphill, by a mean 1.6 to 1.9 eV a molecule (47% to 57% of the mean size). Their spread doesn't show this error, and how it's shared among the steps is unknown.", "A random 75 early fragments were searched again, about three times as hard and from another seed. In rev-vdW-DF2 that found a state over 0.1 eV lower (3% of a mean formation energy) in 6 of them, by at most 0.8 eV. The larger ones among them had had about 50 to 65 starts on PET-MAD, where later ones have 112."], "first_starts_that_became_something_else_on_PET-MAD": {"Ta(CH3)2Cl* + Cl*": 35, "Ta(CH3)Cl2* + CH3*": 5}, "formation_energy_eV": {"reaction": "Ta(solid) + 2 CH4(g) + 2 HCl(g) → Ta(CH3)2Cl2* + 2 H2(g)", "rev-vdW-DF2": -3.41, "r²SCAN+rVV10": -3.82, "optB88-vdW": -3.62, "RPBE": -1.55, "range": "2.27 eV, 73% of their mean size (0.41 eV without RPBE)", "signs": "agree"}, "in_rev-vdW-DF2": {"bonded": "Ta to 2 N and 3 Ta; C to 1 Ta; H to 1 Ta; Cl to 1 Ta; Cl to 2 Ta", "bonds_to_the_slab_Å": {"Ta1–N(s)": [1.97, 2.24], "Ta1–Ta(s)": [2.9, 2.99, 3.08], "C6–Ta(s)": [2.56], "H7–Ta(s)": [2.19], "Cl10–Ta(s)": [2.47], "Cl11–Ta(s)": [2.54, 2.7]}, "own_bonds_Å": {"Ta1–C2": 2.21, "Ta1–C6": 2.24, "Ta1–Cl10": 2.49, "Ta1–Cl11": 2.74}, "bader_charge_e": -0.28, "bader_charges_e": {"Ta1": 1.9, "C2": -0.43, "C6": -0.46, "Cl10": -0.61, "Cl11": -0.66}, "work_function_eV": {"clean": 4.28, "with_it": 4.46}, "d_band_centre_of_the_bonded_atoms_when_clean_eV": 0.9, "largest_move_of_a_slab_atom_Å": 0.17, "wavenumbers_cm-1": "66 87 102 114 137 172 178 187 200 237 251 251 262 286 326 429 469 559 596 646 681 1160 1231 1322 1381 1393 1406 2770 2896 2912 2962 3004 3034", "poses_and_their_eV_above_it_on_the_structures_mesh": [["Ta to 2 N and 3 Ta; C to 1 Ta; H to 1 Ta; Cl to 1 Ta; Cl to 2 Ta", 0.0], ["Ta to 2 N and 3 Ta; C to 1 Ta; H to 1 Ta; Cl to 1 Ta; Cl to 2 Ta", 0.03], ["Ta to 2 N and 3 Ta; C to 1 Ta; H to 1 Ta; Cl to 2 Ta; Cl to 1 Ta", 0.03]], "structure_Å": "Ta1 0.00 0.00 1.20; C2 -0.43 0.25 3.35; H3 -0.46 1.32 3.61; H4 -1.44 -0.16 3.55; H5 0.28 -0.25 4.03; C6 0.60 -2.08 1.78; H7 0.59 -3.04 1.20; H8 -0.22 -2.27 2.50; H9 1.57 -2.04 2.30; Cl10 2.23 0.81 1.98; Cl11 -2.27 1.53 1.20; Ta(s) -1.64 0.56 -1.24; Ta(s) 0.44 -2.09 -0.77; N(s) 0.39 1.18 -0.67; Ta(s) 2.54 0.52 -0.45; N(s) -1.25 -1.07 0.10; Ta(s) -2.88 3.29 -0.54"}, "doubts": ["Some of these results are doubtful; see the notes after them."], "notes_on_the_results": {"doubts": ["In DFT 2 of its 5 starts didn't stay whole, and the lowest of those became Ta(CH3)2Cl* + Cl*, so this minimum may be a high and short-lived one, whose energy is no guide to how strongly the face binds it."]}, "run_times": ["a search for a fragment's poses with the learned potential PET-MAD (107 atoms): 729 s on 16 vCPUs (Intel Xeon).", "relaxations with a learned potential, and not DFT (107 atoms): 38 s on one shared H100.", "rev-vdW-DF2 relaxation of a slab, 6 runs (96 to 107 atoms): 72 to 885 s each on 16 vCPUs (AMD EPYC, Intel Xeon).", "rev-vdW-DF2 single point on a slab, with a search for lower electronic states, 3 runs (96 to 107 atoms): 88 to 1,601 s each on 16 vCPUs (AMD EPYC, Intel Xeon).", "r²SCAN+rVV10 single point on a slab, with a search for lower electronic states, 2 runs (96 to 107 atoms): 280 to 678 s each on 16 vCPUs (AMD EPYC).", "optB88-vdW single point on a slab, with a search for lower electronic states, 2 runs (96 to 107 atoms): 120 to 127 s each on 16 vCPUs (AMD EPYC, Intel Xeon).", "RPBE single point on a slab, with a search for lower electronic states, 2 runs (96 to 107 atoms): 103 to 444 s each on 16 vCPUs (Intel Xeon).", "rev-vdW-DF2 force constants of an adsorbate by finite differences in the DFT code, 2 runs (107 atoms): 1,244 to 1,544 s each on 16 vCPUs (Intel Xeon)."]}